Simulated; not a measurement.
{"formula": "GaIrS", "space_group": "Pmn2_1", "property": "relaxed structure and formation energy", "method": {"name": "r²SCAN", "program": "our DFT code", "known_error": "On compounds other than oxides and halides in our tests, it missed measured formation enthalpies by 0.06 eV per atom and volumes by 1.6% on average. Its competing phases and elements may have used any of our builds. Put on one zero, their energies agreed within 0.13 meV per atom in nine of ten, but about one magnetic run in fifty ended in another state."}, "notes": ["A learned potential took the relaxation's first steps, and DFT finished it. No distortion of lower symmetry was looked for, except any that an order of spins or orbitals brings, so the crystal may be unstable against one.", "The values with spin–orbit coupling rest on a further run, with no atom moved. All the others leave it out. In our tests on six compounds, our DFT code and VASP differed by 0.01 eV per atom on average in the coupling's effect on the formation energy.", "The hull is built from a list of measured and predicted phases of these elements, in the same method. Most of those were relaxed by a learned potential and then loosely by DFT, which in a few left the potential's cell as it was.", "In our tests the cohesive energies of 22 transition metals missed by 0.4 eV per atom on average, and a compound carries its elements' errors in proportion.", "Our list of phases has no other structure of this formula, so none was compared.", "With spin–orbit coupling a gap in r²SCAN is usually too narrow, so it needn't be nearer the real one than the gap without."], "structure": {"cell": {"a": 2.924, "b": 5.437, "c": 6.151}, "sites": [["Ga", "2a", 0, 0.0778, 0], ["Ir", "2a", 0, 0.2789, 0.3561], ["S", "2a", 0, 0.4225, 0.7376]], "relaxed_in": "r²SCAN", "before_relaxation": {"source": "a calculated one from the Alexandria database", "space_group": "Pmn2_1", "cell": {"a": 2.934, "b": 5.5, "c": 6.184}, "sites": [["Ga", "2a", 0, 0.0764, 0], ["Ir", "2a", 0, 0.2812, 0.356], ["S", "2a", 0, 0.4206, 0.7345]]}}, "values": {"formation_energy_eV_per_atom": -0.508, "energy_above_hull_meV_per_atom": 64, "cohesive_energy_eV_per_atom": 4.81, "band_gap_eV": 0.85, "gap_is_direct": false, "least_direct_gap_eV": 1.08, "density_g_per_cm3": 9.99, "volume_Å3_per_atom": 16.3, "magnetic_order": "none", "formation_energy_with_spin_orbit_eV_per_atom": -0.497, "band_gap_with_spin_orbit_eV": 0.69, "least_direct_gap_with_spin_orbit_eV": 0.82, "dimensions_of_bonding": 3, "is_polar": true, "nearest_neighbours_Å": {"Ir–S": 2.3, "Ga–Ir": 2.45}, "neighbours": {"Ga": "3 Ir (1 at 2.45 and 2 at 2.58 Å), 1 S at 2.47 Å and 2 Ga at 2.92 Å", "Ir": "3 S (2 at 2.30 and 1 at 2.47 Å), 3 Ga (1 at 2.45 and 2 at 2.58 Å) and 2 Ir at 2.92 Å", "S": "3 Ir (2 at 2.30 and 1 at 2.47 Å) and 1 Ga at 2.47 Å"}, "lowest_mixture_of_other_formulas": [{"formula": "Ga3IrS3", "space_group": "Cm", "share_of_atoms": 0.389, "formation_energy_eV_per_atom": -0.733, "structure_is_from": "our own calculations"}, {"formula": "IrGa", "space_group": "C2/m", "share_of_atoms": 0.333, "formation_energy_eV_per_atom": -0.441, "structure_is_by_analogy": true}, {"formula": "Ir2S3", "space_group": "R-3c", "share_of_atoms": 0.278, "formation_energy_eV_per_atom": -0.506, "structure_is_from": "the Materials Project"}], "energy_above_that_mixture_meV_per_atom": 64}, "notes_on_the_results": {"notes": ["Through its 3 S, Ir shares corners with 6 Ir (Ir–S–Ir 79 to 122°). That count leaves out Ga.", "The formation energy is relative to α-Ga, fcc Ir and orthorhombic S₈.", "The IrGa in the mixture lies 11 meV per atom below a measured form, which is in space group Pm-3m (COD 1523837).", "No moments survive from a start with parallel spins.", "The band gap is indirect, from the zone-boundary point k = (0.5, 0, 0.5) to a point near k = (0.19, 0, 0). The least direct gap lies at a point near k = (0.26, 0.02, 0.41). Here k is in the reciprocal axes of the conventional cell.", "At its size, the gap in r²SCAN is typically 20 to 40% too narrow, by our tests, and can be under half the real one."]}, "run_times": {"relaxation_and_ground_state": ["The learned potential PET-MAD, first guess at the structure, which DFT may not use (6 atoms): 12 s on 4 vCPUs (AMD EPYC).", "Our DFT code, r²SCAN single point, 4 runs (6 atoms): from 8 s (126 k-points) to 14 s (480 k-points) on 4 vCPUs (AMD EPYC), summing to 44 s.", "Our DFT code, r²SCAN relaxation (6 atoms, 200 k-points, 8 steps): 26 s on 4 vCPUs (AMD EPYC).", "Our DFT code, r²SCAN single point with band energies, 3 runs (6 atoms, 240 k-points): from 14 s (bands at 32 k-points) to 24 s (bands at 228 k-points) on 4 vCPUs (AMD EPYC), summing to 53 s.", "Our DFT code, r²SCAN+SOC single point with band energies (6 atoms, 126 k-points, bands at 15 k-points): 20 s on 4 vCPUs (AMD EPYC).", "Our DFT code, r²SCAN+SOC single point with band energies (6 atoms, 126 k-points, with a search for the band edges over many further k-points): 7 s on 16 vCPUs (AMD EPYC).", "Together these used 12 vCPU-minutes."]}}